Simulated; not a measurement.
{"material": "amorphous SiO₂/largely crystalline HfO₂ with an oxide layer of 75% Ga and 25% Ti", "family": "dipole layers between amorphous silica and largely crystalline hafnia", "design": {"dopant": "Ga", "codopant": "Ti", "share": 25}, "added_cations_1e14_per_cm2": {"Ga": 5.44, "Ti": 1.81}, "method": "Learned potentials made this structure. NEP89 quenched the two films, and PET-MAD relaxed them, and then, with every mass set to 25 u, melted the middle of the stack at 5000 K, held it at 3200 K for 4.5 ps, cooled it to 1400 K in 9 ps and then to 100 K, and relaxed it. r²SCAN at 500 eV (PAW, Γ point, dipole correction) then relaxed it for up to 12 steps, towards 0.12 eV/Å. Atoms tagged 0 stayed where the potentials put them, and those tagged 2 moved as one body. The undoped stacks' and crystalline oxides' values were calculated beforehand in the DFT code, with the same PAW files. A threshold shift is the vacuum step of a blank, which is the same stack with a layer of HfO₂, less this stack's.", "check_against_measurements": "This method missed its check: for six elements, differences between mean shifts were 0.32 V off, where 0.25 was allowed and predicting no change gives 0.44. That supports a large change's direction, and not its size. The other quantities are unchecked. No measured shift was compared for Ga. Measured with Ti alone, in other stacks: about +0.25 V for 1 nm of its oxide (Maeng et al., Applied Physics Letters 96, 082905, 2010).", "limits": "There is no silicon channel, gate metal or fixed charge, and the layer was put at the interface by hand. The potentials have no explicit long-range electrostatics. PET-MAD's energies favour large dipoles more than r²SCAN's do, so it probably exaggerates differences between layers. The slab's free faces can set its gap. The melt's height is fixed by an assumed volume for each oxide, which the added thickness mostly repeats.", "note": "This is one small glass. Its step scatters from glass to glass by 0.6 to 1.2 V, depending on the layer, so only the mean of many is a prediction. A state's shares are as the DFT code divides it among the atoms, and another division would give other shares.", "zero_of_the_shifts": "The blank only adds HfO₂ to HfO₂, which should shift nothing, yet its vacuum step lies 0.26 ± 0.05 V from that of the stack with no layer, for an unknown cause. So the zero of these shifts is unsure by about that much, and those from the blank were mostly more negative than the measured ones.", "threshold_shift_of_all_cells_V": {"mean": 0.077, "standard_error": 0.066, "cells": 128, "mean_from_the_stack_with_no_layer": 0.342}, "r2SCAN": {"vacuum_step_hafnia_less_silica_eV": -2.228, "slab_gap_eV": 4.036, "highest_filled_state_shares": {"Si": 0.01, "O": 0.96, "Hf": 0.01, "Ga": 0.01, "Ti": 0.01}, "lowest_empty_state_shares": {"Si": 0.01, "O": 0.43, "Hf": 0.49, "Ga": 0.06, "Ti": 0.01}, "threshold_shift_V": 0.086, "largest_force_left_eV_per_angstrom": 0.108, "dopants": {"Ga": {"effective_coordination_number": 4.23, "oxygen_bond_angstrom": 1.876, "share_of_its_oxygens_on_Si": 0.25, "share_of_its_oxygens_on_Hf": 0.75}, "Ti": {"effective_coordination_number": 4.0, "oxygen_bond_angstrom": 1.836, "share_of_its_oxygens_on_Si": 0.56, "share_of_its_oxygens_on_Hf": 0.44}}, "Si_O_Si_bridges": 39, "oxygens_on_one_Si": 18, "O_O_bonds": 0}, "structure_from_the_learned_potentials": {"cell_angstrom": [10.5, 10.5, 29.0], "elements": "Si Si O O O Si O Si Si O O Si O O Si O O O O O O Si O O Si Si Si Si O O O Si O O O O Si O Si O O O O O Si O O O Si O O Si O Si O O Si O O O Si O Si O O O O O Si O Si O Hf O Hf O O O O O O O O O Hf Hf Hf Hf O O O O O O O Hf Hf Hf O O O O O Hf Hf O O O O Hf O Hf O O O Hf O Hf Hf O Hf O O Hf O O O O Hf Hf Hf O Hf O O O O O Hf O Hf O O O O O O O Ga Ga Ga O O O O Ga O Ti Ga O O O Ti Ga O", "tags": "110100111011100001001011010000100110001000000011011111000101111100111011111111111121212121222112112221222221222212122122121212212121112121111222111111111111111111111", "positions_angstrom": [[8.897, 4.796, 15.192], [5.763, 7.542, 9.658], [6.332, 1.3, 5.331], [5.544, 3.727, 14.071], [5.314, 8.679, 8.538], [4.929, 1.329, 6.184], [5.185, 1.12, 12.303], [7.616, 3.126, 10.458], [0.996, 0.155, 12.223], [9.841, 3.925, 7.058], [6.613, 6.009, 13.267], [0.148, 7.872, 12.007], [3.186, 4.59, 12.651], [1.359, 10.039, 5.577], [8.41, 9.022, 7.525], [3.289, 8.158, 5.758], [5.456, 6.79, 6.554], [1.152, 3.339, 11.571], [3.045, 9.826, 7.77], [9.927, 9.384, 7.096], [4.504, 6.654, 10.149], [8.284, 3.799, 7.52], [3.746, 2.744, 10.784], [2.223, 0.594, 13.17], [10.483, 0.13, 6.223], [5.872, 4.185, 18.602], [7.74, 1.018, 6.105], [6.879, 6.454, 7.249], [4.402, 2.863, 6.265], [0.426, 1.409, 7.093], [0.634, 0.964, 10.878], [3.821, 6.833, 6.537], [3.861, 0.31, 5.494], [4.589, 1.388, 15.3], [10.098, 5.756, 14.629], [8.003, 7.577, 6.92], [0.567, 2.962, 7.484], [3.082, 6.84, 8.015], [0.169, 2.482, 10.597], [7.867, 2.301, 7.092], [8.279, 9.181, 9.117], [9.19, 0.723, 5.352], [6.716, 6.516, 8.868], [3.444, 5.372, 5.91], [4.472, 10.071, 8.544], [1.948, 3.514, 6.91], [10.01, 8.292, 13.436], [6.363, 2.108, 10.148], [2.856, 9.693, 6.14], [4.428, 4.877, 18.861], [9.075, 2.537, 10.934], [3.482, 5.793, 9.206], [6.653, 8.142, 10.867], [9.802, 2.415, 17.005], [8.104, 3.951, 9.111], [0.556, 2.949, 9.102], [3.469, 4.04, 6.86], [4.377, 0.246, 10.014], [7.447, 10.14, 6.887], [7.599, 8.391, 14.126], [6.748, 4.428, 13.228], [1.071, 9.154, 11.647], [2.672, 3.864, 11.301], [8.397, 2.318, 17.757], [3.98, 4.497, 8.365], [5.157, 0.792, 7.718], [2.464, 5.099, 10.227], [10.333, 0.401, 13.433], [4.927, 1.585, 10.814], [7.414, 4.981, 6.824], [8.187, 8.714, 10.663], [9.405, 7.671, 10.958], [4.694, 3.308, 15.798], [10.108, 1.195, 16.023], [7.686, 1.535, 19.461], [9.461, 2.19, 20.104], [3.206, 4.435, 16.424], [7.882, 10.259, 18.57], [6.1, 2.989, 19.705], [0.204, 10.28, 18.55], [1.094, 5.209, 17.595], [3.955, 2.411, 17.843], [2.387, 9.609, 23.661], [5.448, 6.753, 15.917], [2.385, 2.925, 22.135], [1.33, 4.825, 15.628], [5.884, 8.174, 22.141], [0.565, 6.392, 19.461], [4.135, 6.77, 21.655], [4.774, 10.151, 17.879], [9.386, 9.605, 23.665], [7.635, 9.292, 21.848], [2.384, 1.548, 23.608], [9.372, 7.941, 19.961], [2.215, 6.299, 14.704], [4.137, 0.259, 23.232], [2.121, 9.07, 18.139], [9.325, 8.92, 17.982], [2.385, 6.799, 23.61], [0.635, 9.292, 21.845], [0.638, 6.771, 21.654], [5.615, 7.971, 19.976], [0.635, 4.042, 21.842], [5.885, 2.925, 22.135], [7.636, 0.258, 23.234], [2.383, 4.357, 23.662], [7.634, 6.772, 21.654], [2.298, 5.405, 19.817], [4.134, 1.521, 21.651], [7.636, 5.508, 23.234], [0.638, 1.52, 21.649], [9.386, 2.924, 22.135], [9.441, 5.338, 19.604], [5.887, 4.353, 23.664], [2.528, 0.112, 19.448], [4.135, 5.509, 23.236], [7.637, 1.52, 21.65], [1.29, 1.004, 14.937], [0.636, 5.508, 23.233], [9.386, 6.795, 23.608], [0.775, 1.362, 19.592], [4.136, 4.043, 21.847], [2.439, 2.626, 19.987], [9.386, 8.174, 22.139], [2.284, 7.993, 20.025], [4.138, 9.295, 21.844], [9.385, 1.544, 23.604], [5.093, 9.486, 14.736], [2.386, 8.175, 22.138], [4.172, 1.208, 19.42], [0.636, 0.259, 23.231], [5.93, 0.407, 19.944], [3.911, 6.81, 19.527], [8.084, 3.987, 14.104], [5.885, 9.603, 23.669], [0.683, 2.596, 17.965], [9.386, 4.355, 23.662], [3.542, 7.726, 17.838], [5.71, 7.548, 14.151], [2.338, 10.23, 16.314], [2.54, 3.972, 18.37], [5.886, 1.543, 23.602], [7.636, 4.043, 21.845], [5.883, 6.794, 23.61], [6.819, 5.513, 18.758], [0.59, 7.777, 17.956], [4.088, 7.45, 13.006], [1.13, 6.625, 12.094], [9.157, 7.464, 14.843], [5.628, 0.602, 13.911], [6.221, 9.332, 18.848], [9.776, 3.82, 16.135], [7.438, 0.662, 14.121], [7.024, 3.998, 11.692], [8.304, 9.921, 11.738], [6.757, 6.479, 17.071], [6.138, 3.837, 17.05], [8.59, 9.972, 13.532], [4.203, 10.249, 16.138], [9.407, 8.768, 16.065], [8.151, 6.004, 15.986], [7.455, 7.836, 18.11], [2.707, 6.332, 12.998], [8.063, 6.525, 19.776], [1.634, 2.91, 15.011]]}, "structure_after_r2SCAN": {"cell_angstrom": [10.5, 10.5, 29.0], "elements": "Si Si O O O Si O Si Si O O Si O O Si O O O O O O Si O O Si Si Si Si O O O Si O O O O Si O Si O O O O O Si O O O Si O O Si O Si O O Si O O O Si O Si O O O O O Si O Si O Hf O Hf O O O O O O O O O Hf Hf Hf Hf O O O O O O O Hf Hf Hf O O O O O Hf Hf O O O O Hf O Hf O O O Hf O Hf Hf O Hf O O Hf O O O O Hf Hf Hf O Hf O O O O O Hf O Hf O O O O O O O Ga Ga Ga O O O O Ga O Ti Ga O O O Ti Ga O", "tags": "110100111011100001001011010000100110001000000011011111000101111100111011111111111121212121222112112221222221222212122122121212212121112121111222111111111111111111111", "positions_angstrom": [[8.955, 4.818, 15.146], [5.76, 7.54, 9.655], [6.332, 1.3, 5.331], [5.575, 3.756, 14.065], [5.314, 8.679, 8.538], [4.929, 1.329, 6.184], [5.2, 1.202, 12.291], [7.62, 3.121, 10.446], [1.039, 0.153, 12.172], [9.841, 3.925, 7.058], [6.684, 6.017, 13.275], [0.171, 7.88, 11.965], [3.193, 4.592, 12.623], [1.359, 10.039, 5.577], [8.41, 9.022, 7.525], [3.289, 8.158, 5.758], [5.456, 6.79, 6.554], [1.135, 3.351, 11.573], [3.045, 9.826, 7.77], [9.927, 9.384, 7.096], [4.504, 6.643, 10.145], [8.284, 3.799, 7.52], [3.719, 2.747, 10.746], [2.284, 0.577, 13.111], [10.483, 0.13, 6.223], [5.93, 4.285, 18.54], [7.74, 1.018, 6.105], [6.879, 6.454, 7.249], [4.402, 2.863, 6.265], [0.426, 1.409, 7.093], [0.667, 0.974, 10.844], [3.821, 6.833, 6.537], [3.861, 0.31, 5.494], [4.651, 1.414, 15.278], [10.141, 5.773, 14.555], [8.003, 7.577, 6.92], [0.567, 2.962, 7.484], [3.082, 6.84, 8.015], [0.166, 2.482, 10.588], [7.867, 2.301, 7.092], [8.279, 9.181, 9.117], [9.19, 0.723, 5.352], [6.716, 6.516, 8.868], [3.444, 5.372, 5.91], [4.472, 10.071, 8.544], [1.948, 3.514, 6.91], [10.067, 8.322, 13.404], [6.351, 2.131, 10.12], [2.856, 9.693, 6.14], [4.494, 4.984, 18.815], [9.07, 2.508, 10.918], [3.479, 5.792, 9.199], [6.654, 8.137, 10.872], [9.896, 2.444, 16.931], [8.104, 3.951, 9.111], [0.556, 2.949, 9.102], [3.469, 4.04, 6.86], [4.379, 0.249, 10.017], [7.447, 10.14, 6.887], [7.653, 8.424, 14.08], [6.791, 4.432, 13.221], [1.091, 9.157, 11.583], [2.654, 3.868, 11.277], [8.488, 2.356, 17.687], [3.98, 4.497, 8.365], [5.157, 0.792, 7.718], [2.442, 5.102, 10.206], [10.394, 0.418, 13.391], [4.918, 1.608, 10.787], [7.414, 4.981, 6.824], [8.184, 8.712, 10.657], [9.398, 7.666, 10.956], [4.7, 3.336, 15.777], [10.209, 1.208, 15.97], [7.76, 1.65, 19.408], [9.534, 2.306, 20.054], [3.254, 4.531, 16.396], [7.977, 10.341, 18.596], [6.155, 3.091, 19.646], [0.278, 10.387, 18.497], [1.133, 5.294, 17.552], [4.003, 2.51, 17.797], [2.461, 9.716, 23.612], [5.522, 6.861, 15.876], [2.459, 3.032, 22.087], [1.392, 4.867, 15.576], [5.959, 8.281, 22.092], [0.63, 6.489, 19.404], [4.209, 6.878, 21.606], [4.885, 10.262, 17.831], [9.461, 9.712, 23.617], [7.709, 9.4, 21.8], [2.459, 1.656, 23.559], [9.449, 8.054, 19.911], [2.255, 6.34, 14.642], [4.211, 0.367, 23.184], [2.18, 9.174, 18.105], [9.4, 9.024, 17.925], [2.46, 6.906, 23.562], [0.71, 9.399, 21.796], [0.712, 6.878, 21.605], [5.697, 8.073, 19.932], [0.709, 4.149, 21.794], [5.96, 3.033, 22.087], [7.711, 0.365, 23.185], [2.457, 4.464, 23.613], [7.708, 6.88, 21.606], [2.367, 5.518, 19.774], [4.208, 1.628, 21.603], [7.71, 5.616, 23.185], [0.712, 1.628, 21.601], [9.46, 3.032, 22.086], [9.502, 5.457, 19.583], [5.961, 4.461, 23.616], [2.607, 0.221, 19.394], [4.209, 5.616, 23.188], [7.711, 1.628, 21.602], [1.392, 1.036, 14.873], [0.71, 5.615, 23.184], [9.46, 6.903, 23.56], [0.847, 1.463, 19.542], [4.21, 4.15, 21.799], [2.502, 2.732, 19.943], [9.46, 8.282, 22.091], [2.359, 8.101, 19.981], [4.213, 9.402, 21.795], [9.46, 1.652, 23.555], [5.142, 9.52, 14.664], [2.461, 8.282, 22.09], [4.251, 1.313, 19.373], [0.711, 0.367, 23.183], [6.002, 0.515, 19.916], [3.984, 6.918, 19.478], [8.122, 3.981, 14.097], [5.959, 9.71, 23.621], [0.759, 2.66, 17.903], [9.46, 4.462, 23.614], [3.619, 7.838, 17.8], [5.763, 7.587, 14.08], [2.424, 10.276, 16.271], [2.597, 4.085, 18.331], [5.961, 1.65, 23.554], [7.71, 4.15, 21.797], [5.957, 6.901, 23.562], [6.894, 5.594, 18.708], [0.656, 7.882, 17.911], [4.148, 7.459, 12.933], [1.161, 6.638, 12.04], [9.202, 7.486, 14.788], [5.683, 0.655, 13.872], [6.307, 9.442, 18.817], [9.875, 3.841, 16.056], [7.489, 0.692, 14.1], [7.051, 3.995, 11.69], [8.323, 9.933, 11.718], [6.834, 6.558, 17.016], [6.167, 3.91, 16.994], [8.642, 10.008, 13.503], [4.292, 10.266, 16.096], [9.444, 8.791, 16.019], [8.227, 6.021, 15.966], [7.539, 7.916, 18.065], [2.75, 6.354, 12.934], [8.12, 6.648, 19.716], [1.773, 2.931, 14.988]]}, "run_times": ["melt and quench of 2 cells with the learned potential PET-MAD, 64 runs (165 atoms): 2,139 to 5,651 s each on 4 vCPUs (AMD EPYC, Intel Xeon).", "r²SCAN relaxation, 128 runs (165 atoms): 107 to 778 s each on 16 vCPUs (AMD EPYC, Intel Xeon).", "HSE06 single point, 4 runs (165 atoms): 545 to 797 s each on 16 vCPUs (AMD EPYC)."]}